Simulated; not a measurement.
{"formula": "Fe2CrTi3(PO4)6", "space_group": "P1", "property": "electric field gradients and quadrupole couplings", "method": {"name": "r²SCAN+U (U = 2.5 eV on Fe, 1 eV on Cr and 1.4 eV on Ti)", "program": "dft", "known_error": "In our tests on 74 crystals, none a known magnet or with a U, 83 quadrupole couplings lay typically 10% from the measured ones, but small ones can be far off, and in four salts with nearly degenerate d orbitals Fe's Mössbauer splittings were mostly 1.6 to 3 times too large."}, "notes": ["The gradients are for atoms at rest. Vzz is the tensor's principal value of largest size. A coupling is the size of eQVzz/h, for the isotope's tabulated quadrupole moment Q (Stone, IAEA, INDC(NDS)-0833, 2021). A site's number counts its element's sites in the structure's order.", "The gradients are those of the magnetic state, whose order, uneven filling of the orbitals or slight distortion can give a site a gradient or an asymmetry that the structure's symmetry forbids. Where it makes a site's atoms differ, the largest is given. An NQR line leaves out the hyperfine field of that order, which would split it.", "The remaining notes are on the crystal's structure and ground state.", "In our tests on oxides, the gap in r²SCAN with a U missed measured ones by 0.5 eV on average, and was about as often too wide as too narrow.", "r²SCAN+U can choose the wrong magnetic order, or give one to a crystal that really has none.", "With a U, an order of the d orbitals can distort a crystal far more than it really does."], "caution": "The crystal's structure or ground state is in some doubt; see the notes after the results.", "structure": {"cell": {"a": 8.428, "b": 8.503, "c": 8.503, "alpha": 60.65, "beta": 60.88, "gamma": 60.9}, "sites": [["Fe", "1a", 0, 0, 0], ["Fe", "1a", 0.4968, 0.4983, 0.4992], ["Cr", "1a", 0.639, 0.6397, 0.64], ["Ti", "1a", 0.1444, 0.1458, 0.1462], ["Ti", "1a", 0.3585, 0.3583, 0.3572], ["Ti", "1a", 0.8554, 0.8542, 0.8538], ["P", "1a", 0.0376, 0.4564, 0.7521], ["P", "1a", 0.2523, 0.9543, 0.5466], ["P", "1a", 0.4543, 0.7526, 0.0346], ["P", "1a", 0.5479, 0.2516, 0.9554], ["P", "1a", 0.7521, 0.0359, 0.4549], ["P", "1a", 0.9526, 0.5455, 0.2528], ["O", "1a", 0.0049, 0.3827, 0.1853], ["O", "1a", 0.0605, 0.2615, 0.9148], ["O", "1a", 0.0888, 0.9327, 0.7415], ["O", "1a", 0.1083, 0.5122, 0.316], ["O", "1a", 0.1838, 0.0055, 0.3839], ["O", "1a", 0.2344, 0.4503, 0.593], ["O", "1a", 0.2564, 0.9138, 0.0589], ["O", "1a", 0.3135, 0.1108, 0.5128], ["O", "1a", 0.3854, 0.1817, 0.0067], ["O", "1a", 0.4106, 0.7594, 0.5555], ["O", "1a", 0.4498, 0.5923, 0.2282], ["O", "1a", 0.4885, 0.6949, 0.8766], ["O", "1a", 0.5137, 0.3123, 0.1116], ["O", "1a", 0.5535, 0.4116, 0.7617], ["O", "1a", 0.5932, 0.2305, 0.4472], ["O", "1a", 0.6129, 0.8266, 0.9857], ["O", "1a", 0.6943, 0.8776, 0.4881], ["O", "1a", 0.7444, 0.0887, 0.935], ["O", "1a", 0.7559, 0.5526, 0.4115], ["O", "1a", 0.8243, 0.9867, 0.6143], ["O", "1a", 0.8804, 0.4901, 0.6915], ["O", "1a", 0.9142, 0.0617, 0.2588], ["O", "1a", 0.9334, 0.7391, 0.0884], ["O", "1a", 0.9881, 0.6153, 0.8235]], "relaxed_in": "r²SCAN+U (U = 2.5 eV on Fe, 1 eV on Cr and 1.4 eV on Ti)", "starting_structure": "a calculated one from the Materials Project"}, "values": {"sites": {"Fe1": {"Vzz_1e21_V_per_m2": 21.6, "asymmetry": 0.32}, "Fe2": {"Vzz_1e21_V_per_m2": 20.0, "asymmetry": 0.11}, "Cr": {"Vzz_1e21_V_per_m2": 0.94, "asymmetry": 0.4, "isotope": "53Cr", "quadrupole_coupling_size_MHz": 3.4, "highest_NQR_line_MHz": 1.74}, "Ti1": {"Vzz_1e21_V_per_m2": 1.08, "asymmetry": 0.47, "Vzz_axis": "towards a neighbouring O", "isotope": "49Ti", "quadrupole_coupling_size_MHz": 6.43, "highest_NQR_line_MHz": 1.35}, "Ti2": {"Vzz_1e21_V_per_m2": -7.88, "asymmetry": 0.06, "Vzz_axis": "at 60° to its shortest bond (to O)", "isotope": "49Ti", "quadrupole_coupling_size_MHz": 47.1, "highest_NQR_line_MHz": 10.1}, "Ti3": {"Vzz_1e21_V_per_m2": 0.99, "asymmetry": 0.62, "Vzz_axis": "towards a neighbouring O", "isotope": "49Ti", "quadrupole_coupling_size_MHz": 5.9, "highest_NQR_line_MHz": 1.21}, "P1": {"Vzz_1e21_V_per_m2": -2.14, "asymmetry": 0.6}, "P2": {"Vzz_1e21_V_per_m2": -2.16, "asymmetry": 0.49}, "P3": {"Vzz_1e21_V_per_m2": -2.28, "asymmetry": 0.45}, "P4": {"Vzz_1e21_V_per_m2": -2.12, "asymmetry": 0.39}, "P5": {"Vzz_1e21_V_per_m2": -2.33, "asymmetry": 0.5}, "P6": {"Vzz_1e21_V_per_m2": -1.94, "asymmetry": 0.61}, "O1": {"Vzz_1e21_V_per_m2": 9.81, "asymmetry": 0.05, "isotope": "17O", "quadrupole_coupling_size_MHz": 6.07, "highest_NQR_line_MHz": 1.82}, "O2": {"Vzz_1e21_V_per_m2": 9.45, "asymmetry": 0.62, "isotope": "17O", "quadrupole_coupling_size_MHz": 5.85, "highest_NQR_line_MHz": 1.65}, "O3": {"Vzz_1e21_V_per_m2": 9.48, "asymmetry": 0.6, "isotope": "17O", "quadrupole_coupling_size_MHz": 5.87, "highest_NQR_line_MHz": 1.66}, "O4": {"Vzz_1e21_V_per_m2": 9.34, "asymmetry": 0.03, "isotope": "17O", "quadrupole_coupling_size_MHz": 5.78, "highest_NQR_line_MHz": 1.73}, "O5": {"Vzz_1e21_V_per_m2": 9.71, "asymmetry": 0.06, "isotope": "17O", "quadrupole_coupling_size_MHz": 6.01, "highest_NQR_line_MHz": 1.8}, "O6": {"Vzz_1e21_V_per_m2": 9.83, "asymmetry": 0.49, "isotope": "17O", "quadrupole_coupling_size_MHz": 6.08, "highest_NQR_line_MHz": 1.75}, "O7": {"Vzz_1e21_V_per_m2": 9.45, "asymmetry": 0.72, "isotope": "17O", "quadrupole_coupling_size_MHz": 5.85, "highest_NQR_line_MHz": 1.62}, "O8": {"Vzz_1e21_V_per_m2": 9.34, "asymmetry": 0.03, "isotope": "17O", "quadrupole_coupling_size_MHz": 5.78, "highest_NQR_line_MHz": 1.73}, "O9": {"Vzz_1e21_V_per_m2": 9.72, "asymmetry": 0.03, "isotope": "17O", "quadrupole_coupling_size_MHz": 6.01, "highest_NQR_line_MHz": 1.8}, "O10": {"Vzz_1e21_V_per_m2": 9.67, "asymmetry": 0.74, "isotope": "17O", "quadrupole_coupling_size_MHz": 5.98, "highest_NQR_line_MHz": 1.65}, "O11": {"Vzz_1e21_V_per_m2": 9.68, "asymmetry": 0.44, "isotope": "17O", "quadrupole_coupling_size_MHz": 5.99, "highest_NQR_line_MHz": 1.74}, "O12": {"Vzz_1e21_V_per_m2": 10.7, "asymmetry": 0.19, "isotope": "17O", "quadrupole_coupling_size_MHz": 6.65, "highest_NQR_line_MHz": 1.98}, "O13": {"Vzz_1e21_V_per_m2": 9.33, "asymmetry": 0.05, "isotope": "17O", "quadrupole_coupling_size_MHz": 5.78, "highest_NQR_line_MHz": 1.73}, "O14": {"Vzz_1e21_V_per_m2": 9.69, "asymmetry": 0.71, "isotope": "17O", "quadrupole_coupling_size_MHz": 6.0, "highest_NQR_line_MHz": 1.66}, "O15": {"Vzz_1e21_V_per_m2": 9.69, "asymmetry": 0.45, "isotope": "17O", "quadrupole_coupling_size_MHz": 6.0, "highest_NQR_line_MHz": 1.73}, "O16": {"Vzz_1e21_V_per_m2": 9.53, "asymmetry": 0.03, "isotope": "17O", "quadrupole_coupling_size_MHz": 5.9, "highest_NQR_line_MHz": 1.77}, "O17": {"Vzz_1e21_V_per_m2": 10.7, "asymmetry": 0.18, "isotope": "17O", "quadrupole_coupling_size_MHz": 6.63, "highest_NQR_line_MHz": 1.98}, "O18": {"Vzz_1e21_V_per_m2": 9.53, "asymmetry": 0.67, "isotope": "17O", "quadrupole_coupling_size_MHz": 5.9, "highest_NQR_line_MHz": 1.65}, "O19": {"Vzz_1e21_V_per_m2": 9.69, "asymmetry": 0.77, "isotope": "17O", "quadrupole_coupling_size_MHz": 6.0, "highest_NQR_line_MHz": 1.65}, "O20": {"Vzz_1e21_V_per_m2": 9.55, "asymmetry": 0.06, "isotope": "17O", "quadrupole_coupling_size_MHz": 5.91, "highest_NQR_line_MHz": 1.77}, "O21": {"Vzz_1e21_V_per_m2": 10.7, "asymmetry": 0.18, "isotope": "17O", "quadrupole_coupling_size_MHz": 6.62, "highest_NQR_line_MHz": 1.97}, "O22": {"Vzz_1e21_V_per_m2": 9.41, "asymmetry": 0.64, "isotope": "17O", "quadrupole_coupling_size_MHz": 5.83, "highest_NQR_line_MHz": 1.64}, "O23": {"Vzz_1e21_V_per_m2": 9.54, "asymmetry": 0.59, "isotope": "17O", "quadrupole_coupling_size_MHz": 5.91, "highest_NQR_line_MHz": 1.67}, "O24": {"Vzz_1e21_V_per_m2": 9.63, "asymmetry": 0.05, "isotope": "17O", "quadrupole_coupling_size_MHz": 5.96, "highest_NQR_line_MHz": 1.79}}}, "ground_state": {"method": "r²SCAN+U", "program": "dft", "energy_above_hull_meV_per_atom": 4, "magnetic_order": "ferrimagnetic", "kind_of_order_is_decided_in_this_method": false}, "notes_on_the_results": {"notes": ["The remaining notes are on the crystal's structure and ground state.", "The crystal's structure is within 0.1 Å of space group R3.", "The crystal's relaxation began in space group R3 with 36 atoms in the primitive cell, and didn't keep that symmetry.", "The magnetic order is undecided, since the lowest states are too close to rank with confidence.", "The electrons with a U may settle in several states, and this is the lowest that a search found in this cell."]}, "run_times": {"this_property": ["r²SCAN+U single point with electric field gradients (36 atoms, 144 k-points, spin-polarised): 6.9 min on 16 vCPUs (AMD EPYC)."]}}